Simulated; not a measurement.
{"formula": "SnGeMoO6", "space_group": "P4_2nm", "property": "dielectric response", "method": {"name": "r²SCAN finite displacements for the vibrations and the Born charges, by forces and Berry phases, and HSE06 perturbation theory for the electronic permittivity, at 0 K, in its magnetic order and averaged over that order's domains", "program": "dft", "known_error": "In our tests of this method on magnetic insulators in which HSE06 gave a value, most of them with a U, the electronic permittivity was typically 5% from the measured one (12 crystals, whose mean errors reached 10%), and the static one typically 7% (15, many measured at room temperature, whose mean errors reached 21%), but no tested crystal had a moment on a 4d or 5d metal."}, "notes": ["Perturbation theory here doesn't take r²SCAN with spin, so the electronic permittivity is HSE06's, on the same structure.", "The indices and the reflectance, at normal incidence, hold well below the gap and above the vibrations, and the polarisability is by Clausius and Mossotti's relation. A single permittivity is a mean over directions, and the single index and the reflectance follow from the mean electronic permittivity. The principal indices are listed lowest first, and the birefringence is their spread.", "Tensors have x along a and y in the plane of a and b, and a Born tensor is that of the atom at its site's listed position, with a row for each direction of the field. An element's sites are numbered in the structure's order.", "The listed frequencies are harmonic, at Γ and transverse, with each degenerate set given once. Stability away from Γ wasn't calculated.", "The static permittivity is for a cell that keeps its shape, so it leaves out any part from a piezoelectric strain.", "The values leave out spin–orbit coupling.", "The remaining notes are on the crystal's structure and ground state.", "r²SCAN can choose the wrong magnetic order, or give one to a crystal that really has none."], "caution": "Some of these results are doubtful; see the notes after them.", "structure": {"cell": {"a": 4.611, "c": 9.27}, "sites": [["Sn", "2a", 0, 0, 0], ["Ge", "2a", 0, 0, 0.3343], ["Mo", "2a", 0, 0, 0.6681], ["O", "4c", 0.1869, 0.1869, 0.4921], ["O", "4c", 0.1931, 0.1931, 0.177], ["O", "4c", 0.2079, 0.2079, 0.832]], "relaxed_in": "r²SCAN", "starting_structure": "a calculated one from the Alexandria database"}, "values": {"static_permittivity": 15.5, "electronic_permittivity": 4.77, "ionic_permittivity": 10.7, "refractive_index": 2.18, "principal_refractive_indices": [2.137, 2.137, 2.275], "birefringence": 0.138, "reflectance_below_the_gap": 0.138, "electronic_polarisability_Å3_per_formula_unit": 13.1, "static_permittivity_tensor": [[16.4, 0, 0], [0, 16.4, 0], [0, 0, 13.8]], "electronic_permittivity_tensor": [[4.57, 0, 0], [0, 4.57, 0], [0, 0, 5.17]], "born_charges_e": [{"site": "Sn", "mean": 4.43, "tensor": [[4.35, -0.37, 0], [-0.37, 4.35, 0], [0, 0, 4.57]]}, {"site": "Ge", "mean": 4.61, "tensor": [[4.52, -0.49, 0], [-0.49, 4.52, 0], [0, 0, 4.77]]}, {"site": "Mo", "mean": 5.05, "tensor": [[4.83, -1.1, 0], [-1.1, 4.83, 0], [0, 0, 5.49]]}, {"site": "O1", "mean": -2.27, "tensor": [[-2.02, -0.69, 0.28], [-0.69, -2.02, 0.28], [0.41, 0.41, -2.79]]}, {"site": "O2", "mean": -2.46, "tensor": [[-2.71, -1.36, 0.06], [-1.36, -2.71, 0.06], [0.15, 0.15, -1.97]]}, {"site": "O3", "mean": -2.3, "tensor": [[-2.13, -0.83, -0.43], [-0.83, -2.13, -0.43], [-0.39, -0.39, -2.65]]}], "infrared_active_frequencies_cm-1": [117, 142, 222, 260, 277, 285, 291, 308, 320, 330, 428, 434, 479, 506, 531, 536, 573, 583, 619, 624, 734, 752], "permittivity_that_each_adds": [0.04, 0.13, 0.65, 0.07, 2.15, 0.02, 2.07, 0.1, 0.76, 0.06, 0.12, 2.77, 0.77, 0.07, 0.09, 0.01, 0.02, 0.0, 0.83, 0.0, 0.0, 0.0], "other_optical_frequencies_cm-1": [140, 171, 224, 261, 269, 287, 350, 395, 419, 521, 594, 627, 668, 695, 779], "highest_polar_longitudinal_frequency_cm-1": 775}, "ground_state": {"method": "r²SCAN", "program": "dft", "energy_above_hull_meV_per_atom": 84, "magnetic_order": "antiferromagnetic"}, "notes_on_the_results": {"notes": ["Of the 10.7 that the ions add to the mean permittivity, 2.77 comes from the vibration at 434 cm⁻¹ (kinetic energy 74% O and 16% Mo), 2.15 from that at 277 cm⁻¹ (65% O and 19% Mo) and 2.07 from that at 291 cm⁻¹ (88% O). The lowest vibration that adds 0.1 or more is at 142 cm⁻¹ (47% Mo, 41% Ge and 12% O), and adds 0.13. The polar vibrations' mean frequency, weighted by what each adds and taken over inverse squares, is 321 cm⁻¹.", "The lowest optical vibration's kinetic energy is 73% Sn and 12% Mo, and the highest one's 100% O.", "Where the gap without exact exchange is narrow or closed, as it is here, HSE06's electronic permittivity can be far off.", "For comparison, the crystal was relaxed again and calculated wholly in PBEsol, with a U of 4.38 eV on Mo. Its volume there is 0.5% larger. Its gap on the k-mesh is then 1.62 eV. That gives a mean electronic permittivity of 5.37 and a static one of 15.7, with the lowest vibration at 110 cm⁻¹. That relaxation, and any run in PBEsol with phonons or Berry phases, count in this record's times, but not in its values.", "The remaining notes are on the crystal's structure and ground state.", "In its magnetic order, a distortion strains the crystal by up to 0.6% and shifts atoms by up to 0.02 Å, which is averaged out in the structure that is given.", "Without a U, the gap in r²SCAN of a compound with moments on an open d shell can be several times too narrow."]}, "run_times": {"this_property": ["r²SCAN finite-difference Γ-point phonons with their ground state (36 atoms, 96 k-points, spin-polarised): 34 min on 16 vCPUs (AMD EPYC).", "r²SCAN single point with Berry-phase polarisation, 55 runs (36 atoms, 128 k-points, spin-polarised): 48 s to 4.3 min each on 16 vCPUs, summing to 1.9 h.", "HSE06 single point (36 atoms, 24 k-points, spin-polarised): 81 s on 16 vCPUs (AMD EPYC).", "HSE06 DFPT permittivity and Born charges with their ground state (36 atoms, 24 k-points, further k-points of its own for the field's response, spin-polarised): 11 min on 32 vCPUs (AMD EPYC).", "PBEsol+U single point, 2 runs (36 atoms, 24 k-points, spin-polarised): 30 to 34 s each on 4 vCPUs (AMD EPYC).", "PBEsol+U single point (36 atoms, 90 k-points, spin-polarised): 30 s on 16 vCPUs (AMD EPYC).", "PBEsol+U search for the lowest filling of the orbitals (36 atoms, 8 k-points, spin-polarised, light settings): 3.5 min on 4 vCPUs (AMD EPYC).", "PBEsol+U relaxation (36 atoms, 24 k-points, spin-polarised, 7 steps): 26 s on 16 vCPUs (AMD EPYC).", "PBEsol+U single point with band energies, 2 runs (36 atoms, 90 k-points, spin-polarised): 64 s (bands at 26 k-points) and 82 s (bands at 68 k-points) on 16 vCPUs (AMD EPYC).", "PBEsol+U DFPT Γ-point phonons, permittivity and Born charges with their ground state (36 atoms, 32 k-points, further k-points of its own for the field's response, spin-polarised): 17 min on 16 vCPUs (Intel Xeon).", "Together these used 52 vCPU-hours."]}}